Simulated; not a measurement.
{"step": "Al(CH3)2Cl* → Al(CH3)Cl* + CH3*", "covered_by": "PF3*, 2 in the cell, or 1.9 a nm²", "face": "RuAl(100)", "about": "Part of a network of reactions for the thermal atomic layer deposition of RuAl on itself. The slab was cut from the crystal at rev-vdW-DF2's lattice (a = 2.993 Å), and is 8.8 Å thick, with its lowest 57% of atoms held and Al outermost. In rev-vdW-DF2 it had the lowest surface energy of 8 endings of 5 low-index faces that aren't polar, each in its smallest cell, at chemical potentials midway between those of the film's equilibria with its two neighbouring solids. In rev-vdW-DF2's tests of this slab with Cl, CO and an adatom, a finer k-mesh than the energies' moved an energy of adsorption by up to 0.02 eV (0.9%), a wider cell (where the site was the same) by 0.02 eV (0.9%), and more held layers by 0.02 eV (1.2%), where the percentages are of those energies' mean size.", "method": "Plane-wave PAW DFT in our DFT code. rev-vdW-DF2 made the structures and vibrations, from starts that learned potentials proposed, and r²SCAN+rVV10, optB88-vdW and RPBE are single points on those structures. optB88-vdW is close kin to rev-vdW-DF2, so their agreement shows little. RPBE has no dispersion, so it binds large fragments too weakly, to the slab and to each other. A star marks what is adsorbed. Energies are electronic, with no zero-point energy unless they say so. PET-MAD ran with D3 dispersion. The slab is Al48Ru36, with its lowest 48 atoms held, in a cell of 1.07 nm² by 27.5 Å, with a dipole correction. Its k-mesh is 2×2 shifted for structures and 3×3 for energies, which are extrapolated from a Gaussian smearing of 0.2 eV. Each energy had a search for lower electronic states. rev-vdW-DF2's also tested for a magnet, and the other methods have spin only where it found one. In a bond or a structure the slab's atoms are marked (s) and the layer's (l), and z is from the slab's highest atom under the layer alone. Atoms count as bonded within 1.22 times the sum of their covalent radii plus 0.1 Å, and hollows of different stacking aren't told apart. Wavenumbers are with the slab held still, so by the reduced mass the stretch of a bond to one of its atoms is too low, by up to about half where that atom is much the lighter. The layer is held still too, so the stretch of a heavy atom's bond to one of its light atoms can be several times too low. The layer's copies are spectators, and whatever the equation names is added to them. Every structure has that same count, which stay whole on the slab but are arranged anew, and its energy is taken against the layer alone, as its own search arranged it, which needn't be the lowest way. What is added can squeeze the spectators into the rest of a small cell, which can cost more than on a wide face at this coverage. Only a metal atom that is added, bare or in a complex, may bond to spectators, and not if one of its ligands is their like. Any other bond to one counts as another species, and so as another step. Whether such a layer would form, or last at a process's temperature, isn't tested here. Each reactant and product is at its lowest found, in a cell of its own with the whole layer. But Al(CH3)2Cl* was sought by landing the free molecule, so a lower form may lie behind a barrier. A path may pass through such a form, and the values still count from the given one.", "the_layer_alone_in_rev-vdW-DF2": {"copies_by_their_bonds": {"F to 1 Al (×2); P to 4 Al": 2}}, "search": "The learned potential PET-MAD began 18 scans and 40 guesses with the bonds half made, tried tops in 64 further arrangements of the spectators, and refined the lowest. DFT tried 1 of its lowest paths, and a lower one may exist. Moves between sites, of the spectators too, are taken to be faster than the step.", "known_errors": ["Against 15 barriers of small molecules on Ru, Rh, Ir and NiAl, derived from measurements (three are those of functionals that match molecular beams, one of them RPBE), the mean absolute error was 0.41 eV (46% of the mean size) in rev-vdW-DF2, 0.50 (55%) in r²SCAN+rVV10, 0.35 (39%) in optB88-vdW and 0.16 (18%) in RPBE. On average rev-vdW-DF2 put the 7 from the gas 0.56 eV (77%) too low, the 5 splittings on the surface 0.29 eV (31%) too low and the 3 recombinations 0.28 eV (22%) too high. In rev-vdW-DF2, 29 differences between them of over 0.2 eV (0.87 on average) were 58% off, and 86% had the right sign. So rev-vdW-DF2 missed our pass mark (0.2 eV and 25%, with differences under 50% off and 85% right in sign). RPBE met it. Trends between faces are barely tested. No measured case had a halogen, a precursor or a large ligand, or was on Mo or a silicide.", "In all 26 whole reactions that were checked against tabulated enthalpies (of metal halides, carbonyls and RuO₄), all four methods put the way from the gaseous precursor to the film too far uphill, by a mean 1.6 to 1.9 eV a molecule (47% to 57% of the mean size). Their spread doesn't show this error, and how it's shared among the steps is unknown.", "That check is of clean faces. Among spectators only two values were checked, water's binding among O on Ru and CO's barrier to burning among O on Rh (with 0.44 of a layer, against the measured 0.5), and the mean absolute error was 0.18 eV (20% of the mean size) in rev-vdW-DF2, 0.33 (37%) in r²SCAN+rVV10, 0.18 (21%) in optB88-vdW and 0.27 (30%) in RPBE. These are too few for a pass.", "A lower arrangement may exist. A fragment that is no step's reactant has seldom had such a start.", "Of 161 random states and tops on covered faces, a search twice as long from another seed found one lower by over 0.1 eV for 29 (18%), by 1.12 eV at most, and only a higher one for 25. It found one for 1 of the 2 that had none.", "In 14 random cases with no spin in the narrower cells, VASP's r²SCAN+rVV10 gave the saddles' heights over their two ends within 0.008 eV of this program's on average (1.0% of their mean size), and 0.04 eV at worst."], "outcome": "The top is a saddle that was converged on DFT's forces, with a negative curvature along its mode. DFT relaxations from its two sides gave the structures before and after it. Those could stop at 0.05 eV/Å, so either may be a shelf and no true minimum.", "top_above_the_reactants_eV": {"covered": {"rev-vdW-DF2": 0.74, "r²SCAN+rVV10": 0.86, "optB88-vdW": 0.7, "RPBE": 0.69, "range": "0.17 eV, 23% of their mean size (0.16 eV without RPBE)"}, "clean": {"rev-vdW-DF2": 0.88, "r²SCAN+rVV10": 1.2, "optB88-vdW": 0.81, "RPBE": 0.79}}, "top_above_the_free_molecule_eV": {"covered": {"rev-vdW-DF2": -1.23, "r²SCAN+rVV10": -1.33, "optB88-vdW": -1.33, "RPBE": -0.17, "range": "1.16 eV, 114% of their mean size (0.10 eV without RPBE)", "signs": "agree"}, "clean": {"rev-vdW-DF2": -0.9, "r²SCAN+rVV10": -0.75, "optB88-vdW": -0.98, "RPBE": -0.1}}, "rise_of_the_top_from_the_clean_face_eV": {"rev-vdW-DF2": -0.33, "r²SCAN+rVV10": -0.57, "optB88-vdW": -0.34, "RPBE": -0.08, "range": "0.49 eV, 148% of their mean size (0.24 eV without RPBE)", "signs": "agree"}, "entrance": "PET-MAD pressed the molecule through the layer onto the slab and lifted it off in several ways, and DFT relaxed only the highest point of the lowest one or two, with the height of its centre held and springs that keep its bonds from stretching far, which can raise it. A point whose layer then moved by over 0.8 Å is passed over, so the easiest way in may be lower. It lay 4.8 Å from the slab, and at -0.24 eV against the free molecule in rev-vdW-DF2. So no clear barrier over the gas was seen, but the potential may hide one further in.", "rates": {"about": "By transition-state theory, at kT/h over the highest in free energy of the top and the two sides, with no tunnelling, diffusion or count of equivalent paths. Where two fragments meet, a constant is per site, and is to be multiplied by both coverages. The adsorbate's atoms vibrate harmonically on a rigid slab, with imaginary modes and those under 50 cm⁻¹ raised to that, which understates the entropy of what is loosely bound. They leave out the layer's own vibrations and the entropy of its arrangements. The products apart have no energy here, so no rise to them is counted.", "°C": [200, 300, 400], "forward": {"rev-vdW-DF2_zero_point_change_to_the_top_eV": -0.05, "rev-vdW-DF2_prefactor_over_the_top_at_300_°C_per_s": "2.6e+13", "log10_rate_constant_per_s": {"rev-vdW-DF2": [6.0, 7.4, 8.3], "r²SCAN+rVV10": [4.7, 6.3, 7.4], "optB88-vdW": [6.4, 7.7, 8.6], "RPBE": [6.6, 7.8, 8.7], "range": [1.9, 1.5, 1.3], "range_without_RPBE": [1.7, 1.4, 1.2]}}, "from_the_gas": {"about": "Of an ideal gas that is trapped at every collision, and then either leaves or takes this step, on 15 sites a nm². It assumes a free way to where the path begins, which may be a ready hole in the layer, so the real chance may be orders of magnitude lower.", "collisions_per_site_and_s_at_10_Pa": [8400.0, 7600.0, 7000.0], "log10_chance_per_collision_if_the_way_in_is_free": {"rev-vdW-DF2": [0.0, 0.0, 0.0], "r²SCAN+rVV10": [0.0, 0.0, 0.0], "optB88-vdW": [0.0, 0.0, 0.0], "RPBE": [-3.9, -4.1, -4.2], "range": [3.9, 4.1, 4.2], "range_without_RPBE": [0.0, 0.0, 0.0]}}}, "in_rev-vdW-DF2": {"apart": {"Al(CH3)2Cl*": "Al to 4 Al and 1 Ru; C to 1 Al; Cl to 1 Al", "CH3*": "C to 1 Al"}, "along_the_path": {"before": {"eV_against_the_top_on_the_structures_mesh": -0.72, "parting_Al1–C6_Å": 2.16, "bonded": "Al to 4 Al and 1 Ru; C to 1 Al; Cl to 1 Al"}, "top": {"eV_against_the_top_on_the_structures_mesh": 0.0, "parting_Al1–C6_Å": 3.71, "bonded": "Al to 4 Al and 1 Ru; C to 2 Al; Cl to 1 Al"}, "after": {"eV_against_the_top_on_the_structures_mesh": -0.28, "parting_Al1–C6_Å": 4.89, "bonded": "Al to 4 Al and 1 Ru; C to 1 Al; Cl to 1 Al"}}, "at_the_top": {"bonds_to_the_slab_Å": {"Al1–Ru(s)": [2.44], "Al1–Al(s)": [2.81, 2.81, 2.98, 3.02], "C6–Al(s)": [2.22, 2.27], "Cl10–Al(s)": [2.37]}, "own_bonds_Å": {"Al1–C2": 1.96, "Al1–Cl10": 2.34}, "bader_charge_e": -0.37, "bader_charges_e": {"Al1": 1.94, "C2": -0.74, "C6": -0.86, "Cl10": -0.88}, "work_function_eV": {"the_layer_alone": 5.1, "with_it": 4.95}, "wavenumbers_cm-1": "145i 43 67 82 110 163 171 181 189 198 247 322 347 367 617 625 635 664 1175 1177 1358 1370 1388 1391 2861 2894 2935 3008 3019 3024", "to_the_nearest_spectators_Å": ["H5–P(l) 3.08", "Al1–P(l) 4.13"], "structure_Å": "Al1 0.00 0.00 1.71; C2 0.38 -0.91 3.40; H3 -0.52 -1.36 3.83; H4 0.77 -0.17 4.12; H5 1.14 -1.70 3.29; C6 -3.17 -1.92 1.79; H7 -3.28 -0.91 2.25; H8 -4.12 -2.37 2.16; H9 -2.35 -2.44 2.29; Cl10 -0.56 2.16 2.40; Ru(s) -0.12 -0.13 -0.72; Al(s) -0.58 2.19 0.03; Al(s) 2.22 0.36 0.01; Al(s) -2.42 -0.69 0.04; Al(s) 0.38 -2.43 0.02; Al(s) -3.79 -2.89 -0.10; P(l) 0.77 -4.36 1.77; P(l) 4.04 0.82 1.79"}}, "doubts": ["Some of these results are doubtful; see the notes after them."], "notes_on_the_results": {"doubts": ["In rev-vdW-DF2 1 of 6 starts of Al(CH3)2Cl* didn't stay as they were. The lowest of those bonded to a spectator, or changed or pushed off one, 0.22 eV above the given state.", "The top, with the layer, moves an atom of the slab by about 0.77 Å, so it doesn't simply lie on the face as that was cut."]}, "run_times": ["a search for a fragment's layers with the learned potential PET-MAD (100 atoms): 693 s on 16 vCPUs (AMD EPYC).", "anneals by molecular dynamics, and relaxations with a learned potential, and not DFT (92 atoms): 126 s on one shared H100.", "relaxations with a learned potential, and not DFT (92 atoms): 1 s on one shared H100.", "rev-vdW-DF2 relaxation of a slab in our DFT code, 5 runs (92 atoms): 71 to 88 s each on 16 vCPUs (AMD EPYC, Intel Xeon).", "rev-vdW-DF2 single point on a slab in our DFT code, with a search for lower electronic states, 4 runs (92 to 102 atoms): 46 to 498 s each on 16 vCPUs (AMD EPYC, Intel Xeon).", "a search for a fragment's poses with the learned potential PET-MAD (94 atoms): 673 s on 16 vCPUs (AMD EPYC).", "a search for a step's saddles with the learned potential PET-MAD, 2 runs (94 to 102 atoms): 1,758 to 2,066 s each on 16 vCPUs (AMD EPYC).", "a search for a fragment's poses among spectators with the learned potential PET-MAD (102 atoms): 950 s on 16 vCPUs (Intel Xeon).", "rev-vdW-DF2 search for a saddle and its ends in our DFT code, with the learned potential PET-MAD choosing the steps (102 atoms): 487 s on 16 vCPUs (AMD EPYC).", "r²SCAN+rVV10 single point on a slab in our DFT code, with a search for lower electronic states, 2 runs (92 to 102 atoms): 138 to 156 s each on 16 vCPUs (AMD EPYC).", "optB88-vdW single point on a slab in our DFT code, with a search for lower electronic states, 2 runs (92 to 102 atoms): 46 to 105 s each on 16 vCPUs (AMD EPYC, Intel Xeon).", "RPBE single point on a slab in our DFT code, with a search for lower electronic states, 2 runs (92 to 102 atoms): 28 to 55 s each on 16 vCPUs (AMD EPYC, Intel Xeon).", "rev-vdW-DF2 force constants of an adsorbate by finite differences in our DFT code, 2 runs (102 atoms): 719 to 764 s each on 16 vCPUs (Intel Xeon)."]}